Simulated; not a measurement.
{"material": "amorphous SiO₂/largely crystalline HfO₂ with an oxide layer of 50% Na and 50% Nb", "family": "dipole layers between amorphous silica and largely crystalline hafnia", "design": {"dopant": "Na", "codopant": "Nb", "share": 50}, "added_cations_1e14_per_cm2": {"Na": 3.63, "Nb": 3.63}, "method": "Learned potentials made this structure. NEP89 quenched the two films, and PET-MAD relaxed them, and then, with every mass set to 25 u, melted the middle of the stack at 5000 K, held it at 3200 K for 4.5 ps, cooled it to 1400 K in 9 ps and then to 100 K, and relaxed it. r²SCAN at 500 eV (PAW, Γ point, dipole correction) then relaxed it for up to 12 steps, towards 0.12 eV/Å. Atoms tagged 0 stayed where the potentials put them, and those tagged 2 moved as one body. The undoped stacks' and crystalline oxides' values were calculated beforehand in the DFT code, with the same PAW files. A threshold shift is the vacuum step of a blank, which is the same stack with a layer of HfO₂, less this stack's.", "check_against_measurements": "This method missed its check: for six elements, differences between mean shifts were 0.32 V off, where 0.25 was allowed and predicting no change gives 0.44. That supports a large change's direction, and not its size. The other quantities are unchecked. No measured shift was compared for Na. No measured shift was compared for Nb.", "limits": "There is no silicon channel, gate metal or fixed charge, and the layer was put at the interface by hand. The potentials have no explicit long-range electrostatics. PET-MAD's energies favour large dipoles more than r²SCAN's do, so it probably exaggerates differences between layers. The slab's free faces can set its gap. The melt's height is fixed by an assumed volume for each oxide, which the added thickness mostly repeats.", "note": "This is one small glass. Its step scatters from glass to glass by 0.6 to 1.2 V, depending on the layer, so only the mean of many is a prediction. A state's shares are as the DFT code divides it among the atoms, and another division would give other shares.", "zero_of_the_shifts": "The blank only adds HfO₂ to HfO₂, which should shift nothing, yet its vacuum step lies 0.26 ± 0.05 V from that of the stack with no layer, for an unknown cause. So the zero of these shifts is unsure by about that much, and those from the blank were mostly more negative than the measured ones.", "threshold_shift_of_all_cells_V": {"mean": -1.181, "standard_error": 0.086, "cells": 126, "mean_from_the_stack_with_no_layer": -0.92}, "r2SCAN": {"vacuum_step_hafnia_less_silica_eV": -0.783, "slab_gap_eV": 3.269, "highest_filled_state_shares": {"O": 0.94, "Si": 0.0, "Hf": 0.06, "Nb": 0.0, "Na": 0.0}, "lowest_empty_state_shares": {"O": 0.32, "Si": 0.0, "Hf": 0.06, "Nb": 0.62, "Na": 0.0}, "threshold_shift_V": -1.603, "largest_force_left_eV_per_angstrom": 0.677, "dopants": {"Na": {"effective_coordination_number": 3.94, "oxygen_bond_angstrom": 2.424, "share_of_its_oxygens_on_Si": 0.78, "share_of_its_oxygens_on_Hf": 0.33}, "Nb": {"effective_coordination_number": 4.82, "oxygen_bond_angstrom": 1.931, "share_of_its_oxygens_on_Si": 0.06, "share_of_its_oxygens_on_Hf": 0.89}}, "Si_O_Si_bridges": 47, "oxygens_on_one_Si": 4, "O_O_bonds": 0}, "structure_from_the_learned_potentials": {"cell_angstrom": [10.5, 10.5, 29.0], "elements": "O Si Si Si O O O Si O O O Si Si O Si O Si Si Si O Si O O Si O O O Si Si O O O O O Si O O Si O O Si O O O O Si O O Si O O O O Si O Si O O O Si Si O O Si O O O O O O O O Hf O O Hf O O O O Hf O O Hf Hf O Hf O O O Hf O Hf O O O O O Hf O Hf O O O Hf O O Hf O O Hf Hf O O Hf O O O O Hf Hf O O O O Hf O Hf O O Hf O O O Hf O O O Hf O Hf O O Hf O O Nb O Na O Na O Na Nb O O Nb O O Na O O Nb O", "tags": "11100011111001000110111001011001110001011000001100101011000001110010000121212211121221122211111221212111221211112122221122111122221211222222112111111111111111111111", "positions_angstrom": [[4.618, 1.993, 13.578], [6.328, 4.137, 10.46], [6.691, 6.852, 9.118], [1.159, 3.825, 5.998], [6.919, 7.622, 6.014], [6.469, 1.469, 6.235], [10.214, 4.324, 10.045], [9.35, 4.148, 11.46], [10.15, 0.016, 12.361], [7.949, 0.826, 11.26], [4.067, 8.751, 10.794], [8.874, 3.632, 6.324], [10.361, 4.846, 8.499], [4.453, 9.894, 13.103], [3.841, 4.795, 5.802], [1.033, 4.197, 7.585], [7.846, 0.888, 6.913], [7.016, 1.071, 9.902], [4.392, 10.138, 10.071], [4.77, 3.497, 5.403], [8.596, 6.138, 13.612], [10.069, 1.087, 9.962], [1.02, 9.771, 14.19], [8.081, 8.376, 6.898], [1.217, 0.791, 8.235], [9.609, 5.404, 12.496], [1.856, 8.238, 7.416], [3.827, 8.555, 12.374], [0.607, 10.437, 9.469], [8.982, 2.022, 6.617], [10.392, 9.069, 8.868], [7.795, 3.935, 11.318], [6.32, 7.426, 10.596], [7.362, 6.852, 12.79], [2.26, 1.358, 7.132], [3.602, 4.779, 7.401], [3.718, 9.927, 8.625], [9.537, 1.21, 11.479], [2.317, 4.683, 5.21], [6.357, 2.503, 10.075], [3.878, 0.876, 12.694], [7.567, 8.204, 8.457], [1.594, 2.268, 5.983], [10.159, 4.002, 5.372], [4.715, 6.122, 5.48], [6.066, 3.047, 6.286], [5.641, 5.048, 11.687], [5.996, 10.31, 9.963], [0.318, 7.854, 7.891], [0.245, 6.421, 8.665], [1.486, 10.046, 10.755], [8.157, 9.908, 6.356], [2.254, 0.923, 12.763], [4.162, 3.597, 8.344], [9.895, 2.694, 12.047], [5.975, 6.577, 11.996], [7.372, 3.883, 5.762], [3.384, 2.216, 7.944], [7.768, 0.681, 8.498], [3.17, 9.232, 7.249], [5.41, 7.195, 6.49], [4.38, 3.983, 9.876], [7.034, 5.295, 9.443], [1.295, 10.051, 12.565], [5.585, 6.609, 8.005], [2.811, 0.039, 6.356], [4.027, 0.945, 11.016], [9.612, 7.793, 6.77], [8.996, 4.578, 7.646], [4.389, 8.449, 6.558], [5.712, 3.369, 7.858], [4.712, 7.258, 12.778], [4.2, 10.415, 23.362], [9.279, 7.372, 14.424], [5.672, 10.416, 21.977], [3.011, 0.129, 19.682], [2.907, 8.672, 23.734], [8.192, 6.914, 21.782], [7.198, 1.67, 20.139], [8.542, 5.466, 17.771], [3.18, 3.395, 19.611], [8.195, 3.415, 21.784], [9.525, 5.206, 20.021], [4.2, 3.415, 23.364], [6.784, 5.168, 22.268], [2.042, 8.676, 20.081], [0.136, 4.92, 18.394], [5.667, 6.916, 21.974], [0.101, 1.665, 23.785], [0.1, 8.666, 23.787], [5.722, 1.626, 18.325], [6.972, 5.326, 20.158], [8.027, 3.648, 19.677], [8.718, 10.415, 15.732], [1.658, 5.028, 20.133], [2.946, 10.416, 21.776], [5.348, 8.664, 23.79], [1.119, 6.75, 18.35], [9.452, 3.415, 23.365], [9.892, 0.121, 18.602], [1.533, 5.17, 22.263], [1.849, 1.659, 20.134], [4.405, 1.728, 19.899], [4.128, 7.484, 18.149], [1.537, 1.667, 22.261], [0.416, 6.918, 21.972], [4.076, 2.732, 17.589], [6.787, 1.665, 22.27], [2.734, 1.486, 15.6], [7.01, 8.577, 20.084], [1.742, 10.244, 15.944], [8.278, 6.884, 19.657], [5.672, 3.416, 21.977], [0.225, 4.352, 16.266], [1.536, 8.668, 22.26], [0.421, 10.417, 21.971], [0.098, 5.167, 23.787], [5.345, 5.167, 23.79], [4.112, 5.116, 19.527], [7.574, 4.29, 16.402], [9.45, 6.916, 23.364], [8.198, 10.409, 21.784], [6.721, 3.378, 18.129], [9.452, 2.914, 18.397], [8.28, 2.515, 15.935], [8.259, 10.124, 19.728], [2.944, 3.418, 21.78], [9.454, 10.413, 23.363], [8.158, 5.168, 23.738], [8.161, 1.668, 23.739], [0.425, 8.762, 18.579], [2.904, 5.172, 23.734], [0.279, 8.772, 16.503], [4.743, 10.182, 18.41], [6.785, 8.666, 22.267], [2.94, 6.925, 21.778], [0.419, 3.418, 21.972], [2.908, 1.668, 23.733], [4.197, 6.918, 23.363], [5.348, 1.665, 23.79], [2.861, 6.638, 19.612], [9.656, 8.537, 20.183], [8.158, 8.665, 23.74], [8.702, 8.5, 16.062], [2.23, 8.534, 12.6], [5.719, 4.013, 15.614], [1.593, 3.107, 16.326], [8.049, 5.094, 14.664], [1.092, 7.455, 14.455], [3.513, 9.124, 15.865], [2.523, 2.716, 10.744], [1.709, 3.567, 18.147], [7.133, 1.048, 14.482], [4.492, 2.622, 15.564], [2.913, 3.982, 15.388], [1.962, 10.13, 18.027], [9.111, 1.286, 17.112], [6.55, 8.416, 16.344], [0.415, 1.416, 16.384], [8.054, 8.915, 10.971], [5.591, 1.244, 16.196], [7.489, 0.487, 17.99], [4.852, 8.795, 17.097], [8.807, 8.084, 17.992]]}, "structure_after_r2SCAN": {"cell_angstrom": [10.5, 10.5, 29.0], "elements": "O Si Si Si O O O Si O O O Si Si O Si O Si Si Si O Si O O Si O O O Si Si O O O O O Si O O Si O O Si O O O O Si O O Si O O O O Si O Si O O O Si Si O O Si O O O O O O O O Hf O O Hf O O O O Hf O O Hf Hf O Hf O O O Hf O Hf O O O O O Hf O Hf O O O Hf O O Hf O O Hf Hf O O Hf O O O O Hf Hf O O O O Hf O Hf O O Hf O O O Hf O O O Hf O Hf O O Hf O O Nb O Na O Na O Na Nb O O Nb O O Na O O Nb O", "tags": "11100011111001000110111001011001110001011000001100101011000001110010000121212211121221122211111221212111221211112122221122111122221211222222112111111111111111111111", "positions_angstrom": [[4.299, 1.959, 13.481], [6.349, 4.112, 10.349], [6.706, 6.869, 9.102], [1.159, 3.825, 5.998], [6.919, 7.622, 6.014], [6.469, 1.469, 6.235], [10.236, 4.28, 10.021], [9.37, 4.0, 11.394], [10.036, -0.183, 12.267], [7.902, 0.763, 11.24], [4.094, 8.684, 10.772], [8.874, 3.632, 6.324], [10.361, 4.846, 8.499], [4.414, 9.826, 13.085], [3.841, 4.795, 5.802], [1.033, 4.197, 7.585], [7.846, 0.888, 6.913], [6.978, 1.029, 9.892], [4.344, 10.106, 10.082], [4.77, 3.497, 5.403], [8.474, 5.752, 13.574], [10.049, 1.033, 9.958], [0.71, 9.249, 14.017], [8.081, 8.376, 6.898], [1.217, 0.791, 8.235], [9.615, 5.201, 12.496], [1.856, 8.238, 7.416], [3.838, 8.456, 12.349], [0.612, 10.425, 9.463], [8.982, 2.022, 6.617], [10.392, 9.069, 8.868], [7.824, 3.841, 11.158], [6.373, 7.424, 10.598], [7.44, 6.776, 12.766], [2.26, 1.358, 7.132], [3.602, 4.779, 7.401], [3.718, 9.927, 8.625], [9.496, 1.1, 11.465], [2.317, 4.683, 5.21], [6.28, 2.448, 10.066], [3.654, 0.737, 12.663], [7.567, 8.204, 8.457], [1.594, 2.268, 5.983], [10.159, 4.002, 5.372], [4.715, 6.122, 5.48], [6.066, 3.047, 6.286], [5.731, 4.999, 11.685], [5.935, 10.305, 9.958], [0.318, 7.854, 7.891], [0.245, 6.421, 8.665], [1.428, 9.87, 10.744], [8.157, 9.908, 6.356], [2.075, 0.584, 12.91], [4.162, 3.597, 8.344], [9.858, 2.567, 12.054], [6.049, 6.55, 11.967], [7.372, 3.883, 5.762], [3.384, 2.216, 7.944], [7.768, 0.681, 8.498], [3.17, 9.232, 7.249], [5.41, 7.195, 6.49], [4.506, 4.079, 9.847], [7.065, 5.318, 9.41], [1.168, 9.743, 12.488], [5.585, 6.609, 8.005], [2.811, 0.039, 6.356], [3.85, 0.86, 11.025], [9.612, 7.793, 6.77], [8.996, 4.578, 7.646], [4.389, 8.449, 6.558], [5.712, 3.369, 7.858], [4.769, 7.183, 12.758], [3.799, 9.905, 23.11], [9.144, 6.756, 14.638], [5.272, 9.906, 21.725], [2.664, -0.33, 19.461], [2.507, 8.163, 23.482], [7.792, 6.404, 21.53], [6.804, 1.163, 19.868], [8.199, 5.228, 17.453], [2.759, 2.95, 19.351], [7.795, 2.905, 21.532], [9.131, 4.718, 19.731], [3.799, 2.906, 23.112], [6.383, 4.658, 22.016], [1.666, 8.196, 19.84], [-0.253, 4.475, 18.113], [5.266, 6.407, 21.723], [-0.3, 1.155, 23.533], [-0.3, 8.157, 23.535], [5.391, 1.206, 18.134], [6.609, 4.815, 19.896], [7.688, 3.151, 19.453], [8.274, 9.948, 15.445], [1.237, 4.515, 19.826], [2.546, 9.907, 21.524], [4.947, 8.155, 23.538], [0.702, 6.33, 18.092], [9.051, 2.905, 23.113], [9.501, -0.257, 18.384], [1.133, 4.66, 22.011], [1.463, 1.181, 19.871], [4.009, 1.27, 19.648], [3.709, 7.016, 17.919], [1.136, 1.158, 22.009], [0.015, 6.409, 21.72], [3.841, 2.556, 17.49], [6.386, 1.156, 22.018], [2.398, 1.158, 15.662], [6.595, 8.066, 19.861], [1.381, 9.882, 15.754], [7.886, 6.413, 19.422], [5.271, 2.907, 21.726], [-0.334, 3.958, 15.971], [1.136, 8.158, 22.008], [0.02, 9.908, 21.719], [-0.302, 4.657, 23.535], [4.945, 4.657, 23.538], [3.703, 4.664, 19.386], [7.333, 3.91, 16.155], [9.049, 6.406, 23.112], [7.797, 9.9, 21.532], [6.458, 2.921, 17.869], [9.079, 2.542, 18.071], [7.864, 2.053, 15.671], [7.87, 9.598, 19.448], [2.544, 2.908, 21.528], [9.054, 9.904, 23.112], [7.758, 4.658, 23.486], [7.76, 1.158, 23.487], [0.059, 8.362, 18.387], [2.504, 4.662, 23.482], [-0.128, 8.455, 16.351], [4.388, 9.741, 18.156], [6.385, 8.156, 22.016], [2.54, 6.416, 21.526], [0.019, 2.908, 21.72], [2.508, 1.159, 23.481], [3.796, 6.408, 23.111], [4.948, 1.156, 23.538], [2.449, 6.172, 19.369], [9.296, 8.067, 19.992], [7.758, 8.156, 23.488], [8.294, 8.055, 15.939], [2.252, 8.327, 12.527], [5.386, 3.819, 15.547], [1.058, 2.708, 15.933], [7.656, 4.579, 14.291], [0.896, 7.02, 14.495], [3.123, 8.681, 15.632], [3.872, 3.805, 12.068], [1.355, 3.118, 17.738], [6.568, 0.588, 14.236], [4.13, 2.449, 15.585], [2.45, 3.594, 15.055], [1.603, 9.698, 17.816], [8.672, 0.796, 16.807], [6.134, 7.945, 16.119], [-0.041, 0.996, 15.983], [8.281, 8.836, 11.072], [5.178, 0.959, 16.01], [7.088, 0.01, 17.709], [4.447, 8.331, 16.872], [8.318, 7.85, 17.883]]}, "run_times": ["melt and quench of 2 cells with the learned potential PET-MAD, 64 runs (164 atoms): 2,143 to 8,063 s each on 4 vCPUs (AMD EPYC, Intel Xeon).", "r²SCAN relaxation, 127 runs (164 atoms): 98 to 1,112 s each on 16 vCPUs (AMD EPYC, Intel Xeon).", "HSE06 single point, 3 runs (164 atoms): 463 to 929 s each on 16 vCPUs (AMD EPYC, Intel Xeon)."]}